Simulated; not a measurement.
{"formula": "FeNiIr2", "space_group": "I-4m2", "property": "plasma frequency and Fermi velocity", "method": {"name": "r²SCAN", "program": "The DFT code and BoltzTraP2 26.3.1", "known_error": "In our tests on 28 metals, its plasma frequencies missed the measured ones by 13% in the median and were mostly too high, most of all in the magnets Fe and FeSn, at 1.7 and 2.6 times the measured."}, "notes": ["BoltzTraP2 interpolated the bands from 2266 irreducible k-points. The sums over the Fermi surface are at 300 K, without spin–orbit coupling. The plasma frequency is Drude's, unscreened. All electrons are taken to have one mean free path λ, which isn't calculated. Correlations that make electrons heavier are left out.", "These are the figures of the magnetic order that is given, and can change much with that order.", "The remaining notes are on the crystal's structure and ground state.", "r²SCAN puts the magnetic metals Cr, Fe and Co too low in energy beside many of their compounds, so one that has been made can seem unstable, most of all where that element is among its competing phases.", "r²SCAN can give a metal moments that are too large, or that the real one lacks, and can choose the wrong order."], "values": {"plasma_frequency_eV": 3.97, "rms_fermi_velocity_1e5_m_per_s": 3.27, "resistivity_times_mean_free_path_1e-16_ohm_m2": 11.8, "lowest_plasma_frequency_eV": 3.73, "highest_plasma_frequency_eV": 4.09, "resistivity_times_mean_free_path_along_best_axis_1e-16_ohm_m2": 11.7, "resistivity_times_mean_free_path_along_worst_axis_1e-16_ohm_m2": 12.1, "spin_polarisation_of_current_percent": 23}, "structure": {"cell": {"a": 3.7, "c": 7.529}, "sites": [["Fe", "2a", 0, 0, 0], ["Ni", "2c", 0, 0.5, 0.25], ["Ir", "2b", 0, 0, 0.5], ["Ir", "2d", 0, 0.5, 0.75]], "relaxed_in": "r²SCAN", "starting_structure": "a calculated one from the Alexandria database"}, "ground_state": {"method": "r²SCAN", "program": "dft", "energy_above_hull_meV_per_atom": 52, "magnetic_order": "ferromagnetic"}, "notes_on_the_results": {"notes": ["The plasma frequency is 4.09 eV in the ab plane and 3.73 along c, with a root mean square of 3.97.", "The resistivity times λ is 11.7 × 10⁻¹⁶ Ω m² in the ab plane and 12.1 along c, with a harmonic mean of 11.8.", "The mean plasma frequency is 3.12 eV for the majority spin and 2.46 eV for the minority spin, which add in squares. In these sums the two spins have 0.37 and 0.35 states per eV and atom, with root-mean-square velocities of 3.58 and 2.91 × 10⁵ m/s. With one relaxation time, the current's spin polarisation is 23%, in favour of the majority spin."]}, "run_times": {"this_property": ["r²SCAN single point with band energies, 9 runs (4 atoms, 4,800 k-points, spin-polarised): from 12 s (bands at 330 k-points) to 36 s (bands at 755 k-points) on 16 vCPUs, summing to 3.1 min.", "BoltzTraP2, band interpolation and Boltzmann transport, 4 runs (4 atoms, 12 bands): from 13 s (330 irreducible k-points) to 40 s (2,266 irreducible k-points) on 4 vCPUs (Intel Xeon), summing to 83 s.", "Together these used 56 vCPU-minutes."]}}